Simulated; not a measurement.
{"formula": "K2BaMgBr6", "space_group": "P2_1/c", "property": "electric field gradients and quadrupole couplings", "method": {"name": "r²SCAN+rVV10", "program": "dft", "known_error": "In our tests on 74 crystals, 83 quadrupole couplings of various elements lay typically 10% from the measured ones, and within 25% four times in five, though small ones can be far off."}, "notes": ["The gradients are for atoms at rest. Vzz is the tensor's principal value of largest size. A coupling is the size of eQVzz/h, for the isotope's tabulated quadrupole moment Q (Stone, IAEA, INDC(NDS)-0833, 2021). A site's number counts its element's sites in the structure's order.", "The remaining notes are on the crystal's structure and ground state.", "The gap of a halide in r²SCAN+rVV10 is typically 25 to 35% too narrow, by our tests."], "caution": "Some of these results are doubtful; see the notes after them.", "values": {"sites": {"K": {"Vzz_1e21_V_per_m2": -1.07, "asymmetry": 0.59, "isotope": "39K", "quadrupole_coupling_size_MHz": 1.55, "highest_NQR_line_MHz": 0.822}, "Ba": {"Vzz_1e21_V_per_m2": -1.22, "asymmetry": 0.89, "isotope": "137Ba", "quadrupole_coupling_size_MHz": 6.95, "highest_NQR_line_MHz": 3.9}, "Mg": {"Vzz_1e21_V_per_m2": 0.23, "asymmetry": 0.93, "isotope": "25Mg", "quadrupole_coupling_size_MHz": 1.09, "highest_NQR_line_MHz": 0.291}, "Br1": {"Vzz_1e21_V_per_m2": 10.9, "asymmetry": 0.31, "Vzz_axis": "towards a neighbouring Mg", "isotope": "79Br", "quadrupole_coupling_size_MHz": 81.7, "highest_NQR_line_MHz": 41.5}, "Br2": {"Vzz_1e21_V_per_m2": 10.6, "asymmetry": 0.09, "Vzz_axis": "towards a neighbouring Mg", "isotope": "79Br", "quadrupole_coupling_size_MHz": 78.9, "highest_NQR_line_MHz": 39.5}, "Br3": {"Vzz_1e21_V_per_m2": 10.8, "asymmetry": 0.23, "Vzz_axis": "towards a neighbouring Mg", "isotope": "79Br", "quadrupole_coupling_size_MHz": 80.4, "highest_NQR_line_MHz": 40.6}}}, "structure": {"cell": {"a": 7.499, "b": 8.1, "c": 13.205, "beta": 123.43}, "sites": [["K", "4e", 0.2896, 0.0885, 0.7559], ["Ba", "2a", 0, 0, 0], ["Mg", "2d", 0.5, 0, 0.5], ["Br", "4e", 0.1505, 0.0385, 0.2749], ["Br", "4e", 0.2664, 0.6693, 0.0605], ["Br", "4e", 0.4061, 0.2126, 0.0652]], "relaxed_in": "r²SCAN+rVV10", "starting_structure": "a calculated one from the Alexandria database"}, "ground_state": {"method": "r²SCAN+rVV10", "program": "dft", "energy_above_hull_meV_per_atom": 57, "magnetic_order": "none"}, "notes_on_the_results": {"notes": ["By Löwdin's projections, Br1's p orbital along the axis of Vzz holds 1.84 electrons, and the two across it 1.91 each on average; Br2's p orbital along the axis of Vzz holds 1.83 electrons, and the two across it 1.91 each on average; Br3's p orbital along the axis of Vzz holds 1.84 electrons, and the two across it 1.91 each on average. These counts move charge from anions to cations, so they compare only between sites with like neighbours, and to about 0.03 electron. In our tests an imbalance of under 0.2 electron followed the gradient poorly.", "Where the asymmetry is near 1, Vzz's sign and axis say little."]}, "run_times": {"this_property": ["r²SCAN+rVV10 single point with electric field gradients (20 atoms, 60 k-points): 10 s on 16 vCPUs (AMD EPYC).", "r²SCAN+rVV10 single point (20 atoms, 60 k-points): 19 s on 16 vCPUs (Intel Xeon).", "Together these used 7.7 vCPU-minutes."]}}